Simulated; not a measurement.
{"formula": "GaP", "space_group": "F-43m", "property": "the gap in a hybrid whose share of exact exchange follows the crystal's screening", "method": {"name": "a dielectric-dependent hybrid, starting from the crystal as relaxed in r²SCAN", "program": "dft", "run_in": "DD-r²SCANH with spin–orbit coupling", "in_general": "DD-r²SCANH is r²SCAN with a share 1/ε∞ of exact exchange at every range. Elements beyond Ni bring spin–orbit coupling, except beside some lanthanides. Zero-point motion, narrowing wide gaps by up to 1 eV, is omitted. Allowing for both, over 39 solids (Riemelmoser et al., 2026, Nat. Commun. 17, 8323) its mean error was 0.1 eV for gaps under 4.5 eV and 0.4 above. HSE06 rivals it only below 2 eV. The DFT code gives the permittivity and the levels, and our own scripts find the band edges among them.", "caveats": ["This hybrid has no fitted number, but its authors chose r²SCAN as its base by agreement with measured band gaps, and this crystal may have been among those compared."]}, "notes": ["The DFT code calculated the crystal as relaxed in r²SCAN, with no atom moved, in the dielectric-dependent hybrid DD-r²SCANH, which here is r²SCAN with 10.7% exact exchange at every range.", "That share is the inverse of the electronic permittivity, which by perturbation theory in r²SCAN is 9.36."], "structure": {"cell": {"a": 5.451}, "sites": [["Ga", "4a", 0, 0, 0], ["P", "4c", 0.25, 0.25, 0.25]], "relaxed_in": "r²SCAN", "starting_structure": "a measured one from the Crystallography Open Database"}, "values": {"band_gap_by_DD-r²SCANH_in_eV": 2.33, "excess_of_the_least_direct_gap_over_the_band_gap_by_DD-r²SCANH_in_eV": 0.58, "electronic_permittivity_by_r²SCAN": 9.36}, "notes_on_the_results": {"notes": ["Band gap in DD-r²SCANH, with spin–orbit coupling: 2.33 eV, indirect, from Γ to a point near k = (0.85, 0, 0). The least direct gap is 2.91 eV, at Γ. Without the coupling the band gap is 2.36 eV. Here k is in the reciprocal axes of the conventional cell."]}, "run_times": {"this_calculation": ["r²SCAN DFPT permittivity and Born charges with their ground state (2 atoms, 7×7×7 k-mesh, 8×8×8 k-mesh for the field's response in a reduced basis): 25 s on 4 vCPUs (Intel Xeon).", "r²SCAN-based global hybrid single point with band energies (2 atoms, 6×6×6 k-mesh, bands at 2 k-points): 32 s on 16 vCPUs (Intel Xeon).", "r²SCAN+SOC single point with band energies (2 atoms, 5×5×5 k-mesh, with a search for the band edges over many further k-points): 4 s on 4 vCPUs (Intel Xeon).", "r²SCAN-based global hybrid+SOC single point with band energies (2 atoms, 6×6×6 k-mesh, bands at 1 k-point): 34 s on 16 vCPUs (Intel Xeon).", "Together these used 20 vCPU-minutes."]}}